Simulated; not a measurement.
{"material": "amorphous Si₀.₆Be₀.₄O₀.₉₇N₀.₄₂ on 4H-SiC", "family": "amorphous insulators on GaN and silicon carbide", "design": {"channel": "4H-SiC", "host": "Si", "guest": "Be", "share": 0.4, "nitrogen": 0.3}, "what": "one cell of amorphous Si₀.₆Be₀.₄O₀.₉₇N₀.₄₂", "formula": "Be22N24O52Si33", "method": "Quenched from the melt with the learned potential PET-MAD, which also gave the vibrations, and relaxed with its cell in r²SCAN (our DFT code). The gap with vibrations is from one snapshot, so its difference from the gap at rest is noisy. A gap is at Γ. It passes over one filled level for every 20 anions, and up to as many empty ones that are spread over fewer than ten atoms. The optical permittivity is from r²SCAN in VASP.", "check_against_measurements": {"summary": "Barriers for holes were compared with 18 photoemission values from three groups, mostly of simple oxides on GaN. A change of insulator within one group's values was 0.63 eV off, against 1.03 eV for predicting no change, but among the metal oxides alone it was hardly better than predicting no change. Barriers for electrons failed the same check (1.6 eV off, no better than no change), and oxynitrides, the interface's own dipole and the other properties are unchecked.", "properties": {"barrier for holes": {"bar": "missed, with an error in a change of 0.63 eV, where 0.5 was allowed and predicting no change gives 1.03", "least_change_taken_as_resolved": "0.65 eV"}}, "failed": {"barrier for electrons": "an error in a change of 1.63 eV, against a bar of 0.50 and 1.60 for predicting no change"}}, "known_limit": "Against 12 measured cases on GaN and SiC, ten of this method's conduction edges were within about 0.8 eV, as often high as low. MgO's was about 3 eV too low, and that of an oxide of Al and Ti 1.5 eV too high. So a change in the barrier for electrons between insulators was no better than predicting none.", "caveats": ["By our own rule, a cell is partly crystallised if its cations' strongest Bragg peak is over half a perfect crystal's. Glassy ones have 0.15 to 0.4 of it, and some lie between.", "The hybrid's gaps of these glasses can miss those of real films by about 2 eV either way. Silica's is 9.9 eV against a measured 8.9 (Afanas'ev and Stesmans, 2000), and MgO's barriers on GaN are 2.3 eV for holes and 0.1 for electrons, against a measured 1.2 and 2.8 (Supardan and colleagues, 2019)."], "quench_ps": 13.8, "partly_crystallised": false, "density_g_cm3": 2.444, "optical_permittivity_zz": 2.774, "gap_ev": {"r2scan": 4.437, "hse06": 5.454, "dielectric_dependent_pbe0": 7.227, "dielectric_dependent_pbe0_with_vibrations": 6.94}, "cations": {"Be": {"anions_around": 3.273, "median_bond_angstrom": 1.616}, "Si": {"anions_around": 4.061, "median_bond_angstrom": 1.682}}, "largest_force_left_ev_angstrom": 0.05, "structure_from_learned_potential": {"lattice_angstrom": [[11.618, 0.0, 0.0], [0.0, 11.618, 0.0], [0.0, 0.0, 11.618]], "sites_fractional": [["O", 0.5818, 0.1195, 0.3811], ["Be", 0.2404, 0.7543, 0.3536], ["Be", 0.3899, 0.992, 0.1245], ["Si", 0.9117, 0.216, 0.7085], ["O", 0.5888, 0.4866, 0.5327], ["O", 0.1021, 0.8306, 0.1091], ["N", 0.251, 0.8758, 0.9127], ["O", 0.3313, 0.6918, 0.5123], ["Si", 0.4785, 0.152, 0.9411], ["O", 0.4371, 0.2029, 0.2338], ["Si", 0.8516, 0.5982, 0.6114], ["O", 0.5112, 0.2533, 0.0248], ["N", 0.3829, 0.383, 0.7017], ["Si", 0.0952, 0.0263, 0.6186], ["N", 0.0794, 0.7635, 0.7522], ["N", 0.1164, 0.5234, 0.8612], ["O", 0.9461, 0.7058, 0.1958], ["Si", 0.2661, 0.3713, 0.6031], ["Be", 0.8307, 0.3665, 0.4985], ["O", 0.7668, 0.4262, 0.7787], ["O", 0.0267, 0.9112, 0.5637], ["O", 0.4743, 0.6243, 0.096], ["Si", 0.6243, 0.9449, 0.9567], ["O", 0.9106, 0.7221, 0.5773], ["O", 0.0304, 0.0601, 0.3352], ["Be", 0.4324, 0.6867, 0.4153], ["N", 0.2231, 0.1736, 0.3085], ["O", 0.2704, 0.26, 0.0934], ["Be", 0.1894, 0.2912, 0.0023], ["Si", 0.9896, 0.8404, 0.1966], ["Be", 0.6018, 0.6564, 0.133], ["Si", 0.8425, 0.9872, 0.8236], ["O", 0.8894, 0.8988, 0.7299], ["O", 0.5735, 0.7201, 0.2442], ["Si", 0.1124, 0.3732, 0.8223], ["O", 0.5969, 0.0813, 0.901], ["Be", 0.373, 0.7227, 0.6349], ["Si", 0.4378, 0.5144, 0.7611], ["N", 0.0398, 0.126, 0.1143], ["Be", 0.3878, 0.6222, 0.996], ["O", 0.6631, 0.9611, 0.0901], ["N", 0.5657, 0.7225, 0.4715], ["Si", 0.7593, 0.5495, 0.0028], ["Be", 0.9564, 0.0259, 0.0535], ["Si", 0.9987, 0.2653, 0.1009], ["O", 0.3112, 0.8034, 0.7076], ["O", 0.2241, 0.8892, 0.3418], ["Si", 0.7601, 0.9603, 0.1982], ["N", 0.5851, 0.2369, 0.6042], ["Be", 0.0231, 0.4786, 0.9981], ["O", 0.1623, 0.9804, 0.7305], ["O", 0.7308, 0.9179, 0.8734], ["O", 0.9261, 0.0288, 0.923], ["Si", 0.7178, 0.1581, 0.6113], ["N", 0.2826, 0.4657, 0.4922], ["Be", 0.3838, 0.9204, 0.9359], ["Si", 0.1043, 0.9524, 0.3906], ["Si", 0.3075, 0.2595, 0.2241], ["Si", 0.9738, 0.8177, 0.6571], ["Si", 0.3854, 0.4383, 0.3854], ["O", 0.1632, 0.6515, 0.3863], ["Si", 0.2237, 0.8158, 0.0405], ["O", 0.469, 0.6236, 0.6672], ["O", 0.0191, 0.8532, 0.3336], ["O", 0.0811, 0.563, 0.0812], ["O", 0.1518, 0.5973, 0.6217], ["N", 0.0607, 0.3445, 0.9968], ["O", 0.2594, 0.6767, 0.0234], ["O", 0.4375, 0.2089, 0.8173], ["Be", 0.0206, 0.5888, 0.1923], ["Si", 0.684, 0.5394, 0.7764], ["O", 0.6848, 0.4326, 0.0204], ["N", 0.1719, 0.0405, 0.4979], ["O", 0.3199, 0.8779, 0.1214], ["O", 0.8267, 0.2657, 0.6013], ["Be", 0.4469, 0.657, 0.2316], ["O", 0.0126, 0.1321, 0.6609], ["O", 0.4697, 0.3338, 0.4362], ["O", 0.707, 0.6149, 0.8917], ["N", 0.8899, 0.927, 0.14], ["N", 0.7408, 0.6267, 0.121], ["N", 0.7924, 0.1248, 0.7548], ["O", 0.259, 0.2436, 0.5493], ["O", 0.396, 0.1117, 0.4465], ["O", 0.889, 0.4981, 0.9533], ["Si", 0.7716, 0.2291, 0.2624], ["N", 0.8538, 0.2992, 0.1444], ["Si", 0.8305, 0.6276, 0.237], ["N", 0.7097, 0.6243, 0.6596], ["Si", 0.8984, 0.452, 0.811], ["Be", 0.4921, 0.2728, 0.7031], ["O", 0.3675, 0.749, 0.3019], ["O", 0.5655, 0.4688, 0.7878], ["N", 0.9699, 0.3263, 0.7876], ["Be", 0.165, 0.5902, 0.9859], ["O", 0.4387, 0.5609, 0.345], ["N", 0.0411, 0.3025, 0.2457], ["O", 0.1545, 0.3805, 0.6846], ["O", 0.6543, 0.2732, 0.1827], ["N", 0.6948, 0.9001, 0.3246], ["Si", 0.221, 0.5996, 0.5003], ["Be", 0.5615, 0.3636, 0.5287], ["Be", 0.5068, 0.1884, 0.4751], ["O", 0.8555, 0.4914, 0.525], ["Si", 0.9189, 0.3761, 0.2741], ["O", 0.2253, 0.2962, 0.8709], ["Be", 0.4605, 0.0909, 0.3218], ["Be", 0.3384, 0.2982, 0.8087], ["Be", 0.7112, 0.156, 0.8665], ["N", 0.7717, 0.0886, 0.2723], ["N", 0.8195, 0.3176, 0.3667], ["N", 0.9379, 0.5664, 0.7294], ["Si", 0.5913, 0.6187, 0.5694], ["Be", 0.3454, 0.8812, 0.2646], ["O", 0.3808, 0.563, 0.8749], ["N", 0.9214, 0.5154, 0.2548], ["Si", 0.6964, 0.0343, 0.3947], ["N", 0.7415, 0.049, 0.5277], ["Si", 0.6498, 0.7612, 0.3556], ["Si", 0.7302, 0.3111, 0.063], ["Si", 0.0833, 0.1597, 0.2549], ["O", 0.5088, 0.874, 0.9358], ["Be", 0.5275, 0.2437, 0.1527], ["Si", 0.2028, 0.8524, 0.7771], ["O", 0.7671, 0.6801, 0.3487], ["O", 0.399, 0.0515, 0.9988], ["Si", 0.2609, 0.1438, 0.4498], ["Si", 0.0785, 0.6134, 0.7428], ["O", 0.7505, 0.2267, 0.9608], ["O", 0.4284, 0.9867, 0.2483], ["O", 0.3221, 0.3895, 0.2714]]}, "structure_after_r2scan": {"lattice_angstrom": [[11.746, 0.003, 0.064], [0.003, 11.652, 0.036], [0.064, 0.036, 11.386]], "sites_fractional": [["O", 0.5834, 0.1179, 0.3784], ["Be", 0.2393, 0.7502, 0.3529], ["Be", 0.3877, 0.9905, 0.1262], ["Si", 0.9115, 0.2181, 0.7085], ["O", 0.5884, 0.4884, 0.5328], ["O", 0.1005, 0.8279, 0.1074], ["N", 0.2554, 0.8719, 0.9115], ["O", 0.3278, 0.6869, 0.5101], ["Si", 0.4789, 0.1499, 0.9398], ["O", 0.437, 0.1989, 0.2322], ["Si", 0.8507, 0.602, 0.6094], ["O", 0.511, 0.2527, 0.022], ["N", 0.3848, 0.3841, 0.7033], ["Si", 0.0973, 0.0303, 0.622], ["N", 0.0804, 0.7629, 0.7494], ["N", 0.1131, 0.5234, 0.863], ["O", 0.9453, 0.7048, 0.2017], ["Si", 0.268, 0.3712, 0.6053], ["Be", 0.8277, 0.3701, 0.4993], ["O", 0.7659, 0.4292, 0.7777], ["O", 0.0347, 0.9126, 0.5555], ["O", 0.4765, 0.627, 0.092], ["Si", 0.6265, 0.9445, 0.9518], ["O", 0.9107, 0.726, 0.5752], ["O", 0.0326, 0.0606, 0.348], ["Be", 0.4304, 0.6845, 0.4135], ["N", 0.223, 0.1756, 0.3121], ["O", 0.2712, 0.2534, 0.0904], ["Be", 0.1877, 0.2847, 0.002], ["Si", 0.9894, 0.8388, 0.1982], ["Be", 0.6028, 0.6604, 0.1298], ["Si", 0.8442, 0.9905, 0.8208], ["O", 0.8994, 0.9074, 0.7248], ["O", 0.5728, 0.724, 0.2419], ["Si", 0.1104, 0.3726, 0.8258], ["O", 0.5983, 0.0818, 0.8986], ["Be", 0.3721, 0.7235, 0.6314], ["Si", 0.438, 0.5142, 0.7621], ["N", 0.0401, 0.1243, 0.1186], ["Be", 0.3856, 0.6224, 0.9966], ["O", 0.6666, 0.9608, 0.0866], ["N", 0.5597, 0.7241, 0.4715], ["Si", 0.762, 0.5523, 0.0052], ["Be", 0.9578, 0.0258, 0.0552], ["Si", 0.9984, 0.2629, 0.1028], ["O", 0.3094, 0.81, 0.6982], ["O", 0.2221, 0.8839, 0.3512], ["Si", 0.762, 0.9587, 0.1959], ["N", 0.5874, 0.2387, 0.6023], ["Be", 0.0242, 0.4785, 0.9985], ["O", 0.154, 0.9797, 0.7382], ["O", 0.733, 0.9184, 0.8665], ["O", 0.9234, 0.0336, 0.9236], ["Si", 0.7191, 0.161, 0.6098], ["N", 0.2834, 0.4627, 0.4894], ["Be", 0.3875, 0.9169, 0.9329], ["Si", 0.1028, 0.9485, 0.4032], ["Si", 0.3091, 0.2563, 0.2227], ["Si", 0.9779, 0.8191, 0.6534], ["Si", 0.3871, 0.4373, 0.3814], ["O", 0.163, 0.6455, 0.3804], ["Si", 0.2236, 0.8146, 0.0422], ["O", 0.467, 0.6248, 0.6674], ["O", 0.0198, 0.8539, 0.3355], ["O", 0.0813, 0.5592, 0.0864], ["O", 0.1491, 0.5946, 0.6195], ["N", 0.0613, 0.3425, 0.9962], ["O", 0.2586, 0.6751, 0.0285], ["O", 0.4353, 0.2055, 0.8147], ["Be", 0.0188, 0.5875, 0.1981], ["Si", 0.6836, 0.5419, 0.7767], ["O", 0.6859, 0.4374, 0.0262], ["N", 0.1795, 0.0408, 0.504], ["O", 0.3152, 0.8791, 0.1245], ["O", 0.8269, 0.268, 0.6002], ["Be", 0.4483, 0.6588, 0.2282], ["O", 0.0118, 0.1345, 0.6589], ["O", 0.4729, 0.3353, 0.4327], ["O", 0.7098, 0.6175, 0.8924], ["N", 0.8911, 0.9241, 0.139], ["N", 0.7418, 0.6323, 0.1226], ["N", 0.7941, 0.126, 0.7536], ["O", 0.2663, 0.2421, 0.5565], ["O", 0.3995, 0.1133, 0.4486], ["O", 0.8894, 0.4975, 0.9553], ["Si", 0.7692, 0.2276, 0.2624], ["N", 0.8534, 0.2983, 0.1426], ["Si", 0.8285, 0.6281, 0.241], ["N", 0.7091, 0.6268, 0.6571], ["Si", 0.8962, 0.4532, 0.8098], ["Be", 0.4909, 0.2721, 0.7007], ["O", 0.3659, 0.747, 0.2997], ["O", 0.5653, 0.4738, 0.792], ["N", 0.9683, 0.3285, 0.7864], ["Be", 0.1647, 0.5891, 0.9895], ["O", 0.4404, 0.5599, 0.3411], ["N", 0.0352, 0.3, 0.2513], ["O", 0.1546, 0.3812, 0.6848], ["O", 0.6539, 0.2719, 0.1818], ["N", 0.695, 0.8998, 0.3246], ["Si", 0.2199, 0.5947, 0.4973], ["Be", 0.5635, 0.3657, 0.5253], ["Be", 0.5106, 0.1886, 0.4741], ["O", 0.8553, 0.4943, 0.5232], ["Si", 0.9132, 0.3748, 0.2752], ["O", 0.224, 0.2943, 0.8695], ["Be", 0.4616, 0.0882, 0.3224], ["Be", 0.3391, 0.2981, 0.811], ["Be", 0.7104, 0.1567, 0.8651], ["N", 0.7734, 0.0874, 0.2698], ["N", 0.8115, 0.3179, 0.3678], ["N", 0.9363, 0.5689, 0.7288], ["Si", 0.5899, 0.6202, 0.5692], ["Be", 0.342, 0.8803, 0.2693], ["O", 0.3758, 0.5612, 0.8762], ["N", 0.9161, 0.514, 0.2567], ["Si", 0.6972, 0.0334, 0.3937], ["N", 0.742, 0.0498, 0.5283], ["Si", 0.6471, 0.7629, 0.3557], ["Si", 0.731, 0.314, 0.0616], ["Si", 0.0826, 0.1587, 0.2621], ["O", 0.5124, 0.8738, 0.9307], ["Be", 0.528, 0.2443, 0.152], ["Si", 0.2029, 0.8516, 0.7759], ["O", 0.7622, 0.6797, 0.3538], ["O", 0.4012, 0.0481, 0.9983], ["Si", 0.2655, 0.144, 0.4542], ["Si", 0.0759, 0.6128, 0.7424], ["O", 0.7477, 0.234, 0.9544], ["O", 0.427, 0.9832, 0.2519], ["O", 0.3267, 0.3875, 0.2652]]}, "run_times": ["r²SCAN and HSE06 on the channel's crystal in our DFT code (8 atoms): 8 s on 16 vCPUs (Intel Xeon).", "melt, quench and vibrations of the glass with PET-MAD, 6 runs (131 atoms): 2,551 to 3,394 s each on 4 vCPUs (AMD EPYC).", "r²SCAN relaxation of the glass in our DFT code, 6 runs (131 atoms): 163 to 648 s each on 16 vCPUs (AMD EPYC, Intel Xeon).", "levels of the glass in our DFT code, once with HSE06 and twice with dielectric-dependent PBE0, 6 runs (131 atoms): 160 to 333 s each on 16 vCPUs (AMD EPYC, Intel Xeon).", "melt and quench of the insulator on the channel with PET-MAD, 10 runs (298 atoms): 1,390 to 1,984 s each on 16 vCPUs (AMD EPYC).", "r²SCAN relaxation of the stack in our DFT code, 10 runs (394 atoms): 148 to 304 s each on 16 vCPUs (AMD EPYC, Intel Xeon)."]}